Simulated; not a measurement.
{"formula": "Mn2TiSnO6", "space_group": "R3", "property": "Bader charges", "method": {"name": "r²SCAN+U (U = 1.7 eV on Mn and 1.4 eV on Ti), with Bader's analysis of the density", "program": "our DFT code", "known_error": "In our tests on over 100 crystals, our DFT code's and VASP's mean charges of an element differed by 0.01 e in the median, and by about 0.3 e at most, in perchlorates, where our DFT code's match a calculation with all the electrons."}, "notes": ["A Bader charge is not an oxidation state: in a salt it's usually smaller, and in an alloy it also counts how the atoms share the space.", "Our own script averages the atoms' charges, and gives any maximum of the density on a bond between two like atoms of a non-metal or metalloid to those atoms.", "The values leave out spin–orbit coupling.", "The remaining notes are on the crystal's structure and ground state.", "In our tests on oxides of divalent Mn or Ni, the gap in r²SCAN with a U was mostly too narrow, by up to 1.8 eV.", "r²SCAN+U can choose the wrong magnetic order, or give one to a crystal that really has none."], "values": {"mean_charges_e": {"Mn": 1.53, "Ti": 2.4, "Sn": 2.56, "O": -1.34}, "mean_basin_volumes_Å3": {"Mn": 10.2, "Ti": 6.9, "Sn": 9.8, "O": 12.5}}, "structure": {"cell": {"a": 5.305, "c": 13.85}, "sites": [["Mn", "3a", 0, 0, 0], ["Mn", "3a", 0, 0, 0.4954], ["Ti", "3a", 0, 0, 0.219], ["Sn", "3a", 0, 0, 0.7173], ["O", "9b", 0.0514, 0.7131, 0.2862], ["O", "9b", 0.058, 0.3586, 0.7883]], "relaxed_in": "r²SCAN+U (U = 1.7 eV on Mn and 1.4 eV on Ti)", "starting_structure": "a calculated one from the Alexandria database"}, "ground_state": {"method": "r²SCAN+U", "program": "our DFT code", "energy_above_hull_meV_per_atom": 39, "magnetic_order": "ferrimagnetic"}, "notes_on_the_results": {"notes": ["The remaining notes are on the crystal's structure and ground state.", "Its opposed Mn moments are equal, as in an antiferromagnet, and it counts as ferrimagnetic only because no symmetry relates their sites."]}, "run_times": {"this_property": ["Our DFT code, r²SCAN+U single point with Bader charges (10 atoms, 432 k-points, spin-polarised): 20 s on 16 vCPUs (AMD EPYC)."]}}